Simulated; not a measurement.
{"conductor": "Al3Sc (L12)", "boundary": "Σ5 (210)[001] symmetric tilt boundary", "disorientation_deg": 36.9, "guest": "Ni in place of Sc", "series": ["The resistance that guests add to the Σ5 (210)[001] symmetric tilt boundary of Al3Sc (L12)", "The resistance that Ni adds to conductors' grain boundaries"], "method": "Landauer transmission at zero bias between two semi-infinite perfect crystals, from plane-wave PAW DFT in our DFT code, in r²SCAN, PBEsol and LAK (the meta-GGA of Lebeda, Aschebrock and Kümmel), all on one structure. The junction's potential comes from a slab of 106 atoms, with about 15 Å or more of each crystal, k-points that span 38 Å or more, a Gaussian smearing of 0.1 eV and no search for lower electronic states. Each crystal's potential comes from a bulk run of its own. The plane waves fade out smoothly around 480 eV in r²SCAN, 360 eV in PBEsol and 570 eV in LAK. The conductance per area, G, is averaged over the electrons' energies at 300 K, with the atoms at rest, and is summed over 866 inequivalent k-points in r²SCAN, which the program refined. With G₁ and G₂ the perfect crystals' ballistic conductances, the specific resistance is 1/G − (1/G₁ + 1/G₂)/2, a formula that takes the arriving electrons' directions to be randomised. 1 fΩ m² is 10⁻¹⁵ Ω m². Those sizes and methods are of the cell with 2.68 guests per nm². The clean boundary has the same cutoffs, in its own repeat.", "structure_found_by": "The clean boundary is flat, ordered and at 0 K. 1,721 trials on interatomic potentials, ranked by the learned potential PET-MAD, proposed its forms, at the crystal's own composition. r²SCAN relaxed the best in a periodic bicrystal, whose boundaries are about 13 Å apart, and this is the lowest that ended soundly, or the simplest that ties with it. It was then set between two perfect crystals at r²SCAN's lattice, which were held at the offset of that bicrystal's grains, and r²SCAN relaxed the 20 Å between them again, in a slab with about 7 Å or more of each. At 0.89 guests per nm², a learned potential proposed the guest's sites, r²SCAN relaxed 4 of them, and the lowest sound one was taken. Each denser cell starts from that site in a smaller repeat, with no new search, so it needn't be the lowest form at its coverage, and whether it would form wasn't calculated. Every cell was relaxed as a bicrystal with guests at one of its two boundaries, whose grains could part and slide, and then between perfect crystals as the clean one was. The guests are an ordered array, and not a random one. The dilute guest had no moment over 0.1 μB, so no cell has spin.", "tests": "On 15 ordered grain boundaries in 11 conductors, 25 Å of each crystal in the slab changed the resistance by at most 0.5%. Relaxing a region about 10 Å thicker around each of those boundaries changed its resistance by at most 2%. As a second code, SIESTA with TBtrans repeated 200 of our smaller ordered boundaries in PBEsol, on the same structures and by the same formula. Of those, 95 had a guest, and 183 were drawn at random. It gave no result on 2 more. Our DFT code's whole resistance differed from SIESTA's by a median 1.3%, and by at most 20%. In seven null tests, in which the guest was the host's own atom in a shaken supercell, the resistance came within 1.5% of the clean boundary's, and our margin for a real change is twice that. Without the refined run, what the guests add in the main method moved by a median 0.2% of the clean boundary's resistance, and by at most 3%, in 51 cells of 19 cases. A null test at copper's coherent twin was then 3.6% off, so without that run the margin is 7% at a boundary that reflects under a tenth.", "lab_check": "We found no usable measurement of what a known amount of an impurity adds to a boundary's resistance. On elemental metals' clean boundaries this method missed its lab check, as in earlier studies, since real polycrystals resisted up to several times as much.", "the_dilute_site": {"about": "In r²SCAN, PBEsol and RPBE, on r²SCAN's structures, scaled to each method's lattice, at a fixed length and at 0 K. A negative energy favours the boundary over the guest's lowest such site in the bulk. In 20 tests, twice the area moved such an energy by about 0.04 eV on average (3 to 6% of the mean size), and by 0.2 eV at most. The lab check above isn't of these energies.", "sort": "in place of Sc", "distance_from_the_boundary's_plane_A": 0.83, "segregation_energy_eV": {"r²SCAN": -1.21, "PBEsol": -1.13, "RPBE": -1.01}}, "by_coverage": [{"guests_per_nm2": 0.89, "guests'_spacing_along_their_rows_and_between_those_A": [9.1, 12.3], "doubts": ["Some of these results are doubtful; see the notes after them."], "results": {"r²SCAN": {"specific_resistance_fOhm_m2": 1.84, "conductance_per_fOhm_m2": 0.2793, "perfect_crystal's_ballistic_conductance_per_fOhm_m2": 0.576, "percent_of_channels_reflected": 51.5, "program's_estimate_of_the_k_sum's_error_in_the_conductance_percent": 0.9}, "PBEsol": {"specific_resistance_fOhm_m2": 1.79, "conductance_per_fOhm_m2": 0.2847, "perfect_crystal's_ballistic_conductance_per_fOhm_m2": 0.579, "percent_of_channels_reflected": 50.8, "program's_estimate_of_the_k_sum's_error_in_the_conductance_percent": 0.9}, "LAK": {"specific_resistance_fOhm_m2": 1.87, "conductance_per_fOhm_m2": 0.2767, "perfect_crystal's_ballistic_conductance_per_fOhm_m2": 0.574, "percent_of_channels_reflected": 51.8, "program's_estimate_of_the_k_sum's_error_in_the_conductance_percent": 0.9}}, "clean_boundary's_specific_resistance_fOhm_m2": {"r²SCAN": 1.54, "PBEsol": 1.48, "LAK": 1.56}, "added_resistance_fOhm_m2": {"r²SCAN": 0.31, "PBEsol": 0.31, "LAK": 0.31}, "added_as_percent_of_the_clean": {"r²SCAN": 20, "PBEsol": 21, "LAK": 20}, "agreement": "All 3 methods with a value have it raise the resistance, by 20% to 21%.", "in_r²SCAN": {"guest's_neighbours_within_1.25_times_its_shortest_bonds_A": {"Al": [2.42, 2.42, 2.53, 2.53, 2.54, 2.54, 2.76], "Sc": [2.69, 2.69]}, "widening_over_the_clean_boundary_A": -0.03, "grains'_slide_from_the_start_A": 0.0, "largest_change_in_a_distance_under_3.5_A_from_the_start_A": 0.02, "guest's_Bader_charge_e": "left out, as the program doubted its basins"}, "notes_on_the_results": {"doubts": ["In r²SCAN and PBEsol and LAK this cell or the clean one lacks the second, refined self-consistent run, so their difference is less sure."]}}, {"guests_per_nm2": 2.68, "guests'_spacing_along_their_rows_and_between_those_A": [4.1, 9.1], "doubts": ["Some of these results are doubtful; see the notes after them."], "results": {"r²SCAN": {"specific_resistance_fOhm_m2": 2.43, "conductance_per_fOhm_m2": 0.2399, "perfect_crystal's_ballistic_conductance_per_fOhm_m2": 0.576, "percent_of_channels_reflected": 58.3, "program's_estimate_of_the_k_sum's_error_in_the_conductance_percent": 0.7}, "PBEsol": {"specific_resistance_fOhm_m2": 2.37, "conductance_per_fOhm_m2": 0.2442, "perfect_crystal's_ballistic_conductance_per_fOhm_m2": 0.579, "percent_of_channels_reflected": 57.8, "program's_estimate_of_the_k_sum's_error_in_the_conductance_percent": 0.8}, "LAK": {"specific_resistance_fOhm_m2": 2.48, "conductance_per_fOhm_m2": 0.2369, "perfect_crystal's_ballistic_conductance_per_fOhm_m2": 0.574, "percent_of_channels_reflected": 58.8, "program's_estimate_of_the_k_sum's_error_in_the_conductance_percent": 0.7}}, "clean_boundary's_specific_resistance_fOhm_m2": {"r²SCAN": 1.54, "PBEsol": 1.48, "LAK": 1.56}, "added_resistance_fOhm_m2": {"r²SCAN": 0.9, "PBEsol": 0.89, "LAK": 0.92}, "added_as_percent_of_the_clean": {"r²SCAN": 58, "PBEsol": 60, "LAK": 59}, "agreement": "All 3 methods with a value have it raise the resistance, by 58% to 60%.", "in_r²SCAN": {"guest's_neighbours_within_1.25_times_its_shortest_bonds_A": {"Al": [2.5, 2.5, 2.51, 2.51, 2.6, 2.6, 3.06], "Sc": [2.75, 2.81]}, "widening_over_the_clean_boundary_A": -0.15, "grains'_slide_from_the_start_A": 0.24, "largest_change_in_a_distance_under_3.5_A_from_the_start_A": 0.51, "guest's_Bader_charge_e": "left out, as the program doubted its basins"}, "notes_on_the_results": {"doubts": ["In r²SCAN and PBEsol and LAK this cell or the clean one lacks the second, refined self-consistent run, so their difference is less sure."]}}], "the_boundary": {"about": "In r²SCAN, for the clean boundary in the periodic bicrystal. A bond joins unlike atoms within 3.61 Å. An atom is disturbed if its neighbours lie, as a root mean square, over a tenth of the shortest bond from their places in either grain.", "lattice_constants_A": [4.087, 4.087, 4.087], "energy_J_m2": 0.9, "excess_volume_A3_per_A2": 0.41, "repeat's_area_A2": 37.3, "the_boundary's_plane_is": "a glide plane", "disturbed_atoms_per_nm2": 26.8, "net_bonds_missing_per_nm2": 0.0, "shortest_distances_A": {"bicrystal": {"Al–Al": 2.56, "Al–Sc": 2.85, "Sc–Sc": 4.0}, "bulk": {"Al–Al": 2.89, "Al–Sc": 2.89, "Sc–Sc": 4.09}}}, "structure_at_2.68_guests_per_nm2": {"guest's_place_among_the_atoms_between_counted_from_0": 18, "repeat_in_the_plane_A": [[4.0866, 0.0, 0.0], [0.0, 9.1379, 0.0]], "lower_crystal": {"fills_the_heights_below_A": 3.427, "vectors_A": [[4.0866, 0.0, 0.0], [0.0, 9.1379, 0.0], [0.0, -3.6552, 1.8276]], "atoms_A": [["Sc", 0.0, 6.896, 6.625], ["Al", 2.043, 5.068, 7.539], ["Al", 2.043, 7.809, 8.452], ["Al", 0.0, 5.982, 9.366]]}, "atoms_between_A": [["Al", 0.0, 7.81, 3.89], ["Al", 2.043, 3.24, 3.893], ["Al", 2.043, 5.984, 4.803], ["Sc", 0.0, 1.403, 4.811], ["Al", 0.0, 4.156, 5.717], ["Al", 2.043, 8.719, 5.728], ["Al", 2.043, 2.343, 6.615], ["Sc", 0.0, 6.891, 6.621], ["Al", 2.043, 5.104, 7.566], ["Al", 0.0, 0.469, 7.624], ["Sc", 0.0, 3.288, 8.435], ["Al", 2.043, 7.866, 8.534], ["Al", 2.043, 1.4, 9.262], ["Al", 0.0, 6.087, 9.417], ["Al", 2.043, 4.082, 10.294], ["Al", 2.043, 6.703, 10.978], ["Al", 0.0, 2.023, 11.083], ["Al", 2.043, 0.171, 11.579], ["Ni", 0.0, 7.752, 11.982], ["Sc", 0.0, 4.957, 12.247], ["Al", 2.043, 2.716, 12.822], ["Al", 2.043, 7.465, 13.39], ["Sc", 0.0, 0.582, 13.901], ["Al", 2.043, 4.905, 14.323], ["Al", 0.0, 6.669, 14.971], ["Al", 2.043, 2.061, 15.32], ["Al", 2.043, 8.516, 15.914], ["Sc", 0.0, 3.936, 16.034], ["Al", 0.0, 1.17, 16.884], ["Al", 2.043, 5.769, 16.927], ["Sc", 0.0, 7.578, 17.794], ["Al", 2.043, 3.035, 17.874], ["Al", 2.043, 0.269, 18.721], ["Al", 0.0, 4.847, 18.748], ["Al", 2.043, 6.68, 19.651], ["Sc", 0.0, 2.089, 19.656], ["Al", 0.0, 8.494, 20.555], ["Al", 2.043, 3.921, 20.586], ["Al", 2.043, 1.176, 21.48], ["Sc", 0.0, 5.755, 21.485], ["Al", 0.0, 3.006, 22.397], ["Al", 2.043, 7.581, 22.384]], "upper_crystal": {"fills_the_heights_above_A": 22.855, "vectors_A": [[-4.0866, 0.0, 0.0], [0.0, -9.1379, 0.0], [0.0, 3.6552, 1.8276]], "atoms_A": [["Sc", 4.087, 7.577, 17.829], ["Al", 2.043, 9.404, 18.743], ["Al", 2.043, 6.663, 19.657], ["Al", 4.087, 8.49, 20.571]]}}, "run_times": ["r²SCAN relaxation between two leads, in our DFT code (74 atoms): 8 s on one H200.", "r²SCAN relaxation of a bicrystal and its third vector, in our DFT code, 2 runs (168 atoms): 31 to 99 s each on 32 vCPUs (AMD EPYC, Intel Xeon).", "r²SCAN relaxation between two leads, in our DFT code, 2 runs (74 to 222 atoms): 77 to 225 s each on 32 vCPUs (AMD EPYC 9755, Intel Xeon).", "r²SCAN transmission in our DFT code, 3 runs (106 to 318 atoms): 54 to 378 s each on one H100.", "PBEsol transmission in our DFT code, 2 runs (106 to 318 atoms): 75 to 300 s each on one H100.", "LAK transmission in our DFT code, 2 runs (106 to 318 atoms): 107 to 463 s each on one H100.", "PBEsol transmission in our DFT code (106 atoms): 292 s on 32 vCPUs (AMD EPYC).", "LAK transmission in our DFT code (106 atoms): 768 s on 32 vCPUs (AMD EPYC).", "r²SCAN relaxation of a bicrystal and its third vector, in our DFT code, 2 runs (56 atoms): 17 to 61 s each on 16 vCPUs (AMD EPYC, Intel Xeon)."]}